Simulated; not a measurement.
{"material": "amorphous SiO₂/largely crystalline HfO₂ with an oxide layer of 50% Be and 50% Nb", "family": "dipole layers between amorphous silica and largely crystalline hafnia", "design": {"dopant": "Nb", "codopant": "Be", "share": 50}, "added_cations_1e14_per_cm2": {"Be": 3.63, "Nb": 3.63}, "method": "Learned potentials made this structure. NEP89 quenched the two films, and PET-MAD relaxed them, and then, with every mass set to 25 u, melted the middle of the stack at 5000 K, held it at 3200 K for 4.5 ps, cooled it to 1400 K in 9 ps and then to 100 K, and relaxed it. r²SCAN at 500 eV (PAW, Γ point, dipole correction) then relaxed it for up to 12 steps, towards 0.12 eV/Å. Atoms tagged 0 stayed where the potentials put them, and those tagged 2 moved as one body. The undoped stacks' and crystalline oxides' values were calculated beforehand in the DFT code, with the same PAW files. A threshold shift is the vacuum step of a blank, which is the same stack with a layer of HfO₂, less this stack's.", "check_against_measurements": "This method missed its check: for six elements, differences between mean shifts were 0.32 V off, where 0.25 was allowed and predicting no change gives 0.44. That supports a large change's direction, and not its size. The other quantities are unchecked. No measured shift was compared for Be. No measured shift was compared for Nb.", "limits": "There is no silicon channel, gate metal or fixed charge, and the layer was put at the interface by hand. The potentials have no explicit long-range electrostatics. PET-MAD's energies favour large dipoles more than r²SCAN's do, so it probably exaggerates differences between layers. The slab's free faces can set its gap. The melt's height is fixed by an assumed volume for each oxide, which the added thickness mostly repeats.", "note": "This is one small glass. Its step scatters from glass to glass by 0.6 to 1.2 V, depending on the layer, so only the mean of many is a prediction. A state's shares are as the DFT code divides it among the atoms, and another division would give other shares.", "zero_of_the_shifts": "The blank only adds HfO₂ to HfO₂, which should shift nothing, yet its vacuum step lies 0.26 ± 0.05 V from that of the stack with no layer, for an unknown cause. So the zero of these shifts is unsure by about that much, and those from the blank were mostly more negative than the measured ones. This layer's mean shift is negative from the blank and positive from the stack with no layer, so the calculation doesn't show which way it moves a threshold.", "threshold_shift_of_all_cells_V": {"mean": -0.103, "standard_error": 0.074, "cells": 126, "mean_from_the_stack_with_no_layer": 0.166}, "r2SCAN": {"vacuum_step_hafnia_less_silica_eV": 1.085, "slab_gap_eV": 2.19, "highest_filled_state_shares": {"O": 0.94, "Si": 0.0, "Hf": 0.05, "Be": 0.01, "Nb": 0.0}, "lowest_empty_state_shares": {"O": 0.56, "Si": 0.43, "Hf": 0.0, "Be": 0.0, "Nb": 0.0}, "threshold_shift_V": -2.605, "largest_force_left_eV_per_angstrom": 0.049, "dopants": {"Be": {"effective_coordination_number": 3.34, "oxygen_bond_angstrom": 1.595, "share_of_its_oxygens_on_Si": 0.38, "share_of_its_oxygens_on_Hf": 0.62}, "Nb": {"effective_coordination_number": 3.94, "oxygen_bond_angstrom": 1.863, "share_of_its_oxygens_on_Si": 0.35, "share_of_its_oxygens_on_Hf": 0.53}}, "Si_O_Si_bridges": 39, "oxygens_on_one_Si": 17, "O_O_bonds": 0}, "structure_from_the_learned_potentials": {"cell_angstrom": [10.5, 10.5, 29.0], "elements": "O Si O Si O O O Si O O Si Si O O Si Si O Si O Si O O O O O O Si O O Si Si O Si O O O O O O O O O Si O Si Si Si Si O O O O O O O O Si Si O O O O Si Si O O Si O O O O Si O O Hf O Hf O O O O O O O Hf Hf O Hf O O O O O O O O O O O Hf O Hf O O O Hf Hf O Hf O Hf O O O O Hf O O O O O Hf Hf Hf O Hf O Hf O O O O O Hf Hf O Hf Hf Hf O Hf O Hf O O Be O O Be Nb O O Be Nb O O O O O O Nb O O Be Nb O", "tags": "1001101011100111000101100011100111001000000110010111100010001011001111101211211111111112221221112222222121112221222121212221111122212112222111221111111111111111111111", "positions_angstrom": [[6.894, 1.014, 12.25], [8.084, 5.656, 6.694], [2.458, 1.23, 7.89], [2.102, 1.84, 16.647], [4.169, 6.529, 10.051], [4.621, 7.228, 5.599], [2.4, 2.947, 9.994], [8.967, 0.831, 7.278], [3.894, 6.688, 12.756], [6.194, 8.349, 10.784], [2.129, 3.309, 11.576], [7.81, 8.662, 6.895], [7.625, 8.585, 8.528], [8.383, 7.067, 10.47], [3.835, 5.737, 11.442], [6.225, 8.839, 9.282], [8.011, 5.58, 8.322], [2.859, 3.557, 5.861], [8.404, 7.239, 6.367], [0.578, 8.262, 14.693], [5.014, 1.647, 7.337], [0.334, 8.61, 13.094], [0.776, 0.819, 10.618], [6.356, 9.006, 6.263], [0.539, 3.223, 8.058], [4.599, 8.04, 8.062], [7.25, 2.211, 11.22], [0.569, 2.94, 11.995], [5.307, 4.856, 13.959], [5.016, 5.669, 6.013], [3.93, 6.607, 8.488], [8.178, 8.694, 12.62], [1.235, 7.396, 9.356], [2.279, 4.996, 11.554], [9.648, 1.973, 6.33], [4.716, 5.544, 7.591], [9.994, 9.174, 15.422], [10.43, 6.488, 9.046], [6.643, 5.344, 5.929], [5.637, 10.237, 8.852], [2.336, 6.854, 8.246], [2.965, 3.714, 7.472], [6.07, 1.26, 8.484], [8.829, 1.99, 10.841], [4.303, 6.147, 14.281], [10.417, 3.417, 6.54], [4.815, 8.59, 6.533], [9.638, 9.423, 12.388], [9.85, 0.458, 8.573], [9.609, 9.412, 10.762], [5.668, 2.121, 14.613], [3.128, 2.825, 12.706], [1.702, 7.267, 10.861], [3.967, 4.629, 5.266], [7.546, 1.38, 7.836], [0.984, 8.976, 9.138], [7.451, 7.627, 11.646], [3.644, 0.997, 6.748], [3.87, 9.921, 6.318], [9.304, 4.615, 6.309], [4.899, 4.578, 11.426], [1.226, 3.705, 5.557], [9.024, 5.877, 9.564], [10.217, 1.607, 11.596], [8.76, 9.914, 6.49], [3.258, 1.998, 5.501], [0.095, 10.149, 9.722], [7.122, 6.258, 12.467], [6.257, 2.07, 9.892], [9.117, 4.592, 10.504], [0.992, 0.711, 16.743], [2.073, 2.758, 8.425], [3.567, 4.726, 18.862], [3.122, 9.031, 21.912], [8.171, 3.414, 18.405], [10.186, 9.588, 18.511], [1.37, 7.917, 22.198], [1.343, 7.715, 19.982], [1.38, 10.308, 20.129], [4.854, 10.271, 19.69], [4.876, 9.504, 16.718], [8.415, 7.751, 19.875], [6.567, 2.047, 18.086], [9.779, 0.526, 12.768], [4.881, 3.253, 18.317], [3.065, 6.532, 19.559], [4.778, 2.325, 20.109], [10.121, 0.004, 23.3], [8.369, 4.101, 23.727], [4.868, 4.101, 23.734], [2.481, 9.363, 18.124], [8.372, 1.295, 23.676], [1.372, 9.355, 23.724], [4.886, 7.226, 20.036], [1.251, 5.592, 18.54], [8.675, 5.126, 19.508], [10.12, 9.031, 21.911], [8.369, 9.353, 23.726], [4.87, 6.544, 23.677], [3.122, 5.251, 23.303], [10.117, 1.254, 21.716], [3.122, 0.0, 23.303], [1.367, 6.545, 23.669], [8.395, 2.429, 20.166], [1.366, 1.297, 23.673], [10.198, 1.017, 19.695], [10.129, 6.459, 19.361], [2.112, 8.62, 15.137], [6.62, 0.002, 23.303], [3.123, 3.781, 21.912], [8.368, 2.666, 22.201], [6.361, 4.529, 18.778], [6.616, 3.782, 21.913], [3.122, 1.254, 21.721], [4.871, 9.352, 23.73], [2.536, 4.958, 16.969], [6.615, 6.505, 21.721], [4.228, 3.84, 16.511], [6.618, 9.033, 21.911], [1.309, 2.282, 20.086], [10.12, 6.503, 21.716], [8.369, 7.917, 22.2], [6.619, 5.25, 23.305], [3.086, 0.756, 19.696], [7.893, 9.491, 17.375], [9.553, 0.14, 16.679], [4.798, 7.338, 15.237], [6.57, 8.366, 16.262], [1.373, 4.103, 23.726], [3.121, 6.504, 21.719], [4.874, 1.295, 23.679], [8.254, 10.365, 19.863], [8.372, 6.542, 23.67], [3.989, 3.162, 14.529], [6.779, 6.397, 19.502], [10.121, 3.779, 21.911], [4.87, 7.914, 22.202], [1.372, 2.665, 22.199], [10.121, 5.251, 23.3], [0.32, 6.678, 15.035], [6.524, 0.796, 19.713], [8.978, 4.58, 14.133], [4.869, 2.664, 22.203], [6.619, 1.256, 21.719], [6.452, 7.165, 17.795], [1.161, 9.177, 19.09], [2.96, 1.674, 15.296], [7.173, 3.604, 12.097], [8.618, 9.162, 18.902], [9.177, 6.004, 15.895], [1.479, 3.352, 16.659], [8.76, 4.419, 16.766], [1.186, 6.185, 11.741], [3.307, 8.621, 16.638], [9.582, 6.902, 17.487], [3.203, 1.769, 17.925], [7.766, 6.985, 15.3], [3.275, 6.926, 17.49], [3.013, 5.311, 14.908], [6.531, 9.75, 14.635], [6.994, 0.914, 14.197], [10.327, 6.019, 12.354], [9.425, 1.807, 17.961], [5.946, 4.588, 12.516], [8.772, 5.085, 12.445], [8.449, 1.209, 15.28]]}, "structure_after_r2SCAN": {"cell_angstrom": [10.5, 10.5, 29.0], "elements": "O Si O Si O O O Si O O Si Si O O Si Si O Si O Si O O O O O O Si O O Si Si O Si O O O O O O O O O Si O Si Si Si Si O O O O O O O O Si Si O O O O Si Si O O Si O O O O Si O O Hf O Hf O O O O O O O Hf Hf O Hf O O O O O O O O O O O Hf O Hf O O O Hf Hf O Hf O Hf O O O O Hf O O O O O Hf Hf Hf O Hf O Hf O O O O O Hf Hf O Hf Hf Hf O Hf O Hf O O Be O O Be Nb O O Be Nb O O O O O O Nb O O Be Nb O", "tags": "1001101011100111000101100011100111001000000110010111100010001011001111101211211111111112221221112222222121112221222121212221111122212112222111221111111111111111111111", "positions_angstrom": [[6.679, 0.815, 12.166], [8.084, 5.656, 6.694], [2.458, 1.23, 7.89], [1.516, 1.559, 16.553], [4.129, 6.462, 10.053], [4.621, 7.228, 5.599], [2.351, 2.893, 9.984], [8.967, 0.831, 7.278], [3.75, 6.496, 12.766], [6.153, 8.283, 10.756], [2.017, 3.236, 11.554], [7.81, 8.662, 6.895], [7.625, 8.585, 8.528], [8.372, 7.049, 10.476], [3.751, 5.62, 11.412], [6.225, 8.842, 9.288], [8.011, 5.58, 8.322], [2.859, 3.557, 5.861], [8.404, 7.239, 6.367], [0.184, 7.926, 14.751], [5.014, 1.647, 7.337], [0.126, 8.354, 13.137], [0.725, 0.792, 10.641], [6.356, 9.006, 6.263], [0.539, 3.223, 8.058], [4.599, 8.04, 8.062], [7.142, 2.073, 11.267], [0.46, 2.898, 11.989], [5.017, 4.55, 13.96], [5.016, 5.669, 6.013], [3.93, 6.607, 8.488], [8.053, 8.732, 12.586], [1.229, 7.39, 9.374], [2.176, 4.91, 11.496], [9.648, 1.973, 6.33], [4.716, 5.544, 7.591], [9.516, 8.807, 15.369], [10.43, 6.488, 9.046], [6.643, 5.344, 5.929], [5.637, 10.237, 8.852], [2.336, 6.854, 8.246], [2.965, 3.714, 7.472], [6.07, 1.26, 8.484], [8.735, 1.869, 10.948], [3.964, 5.811, 14.275], [10.417, 3.417, 6.54], [4.815, 8.59, 6.533], [9.578, 9.337, 12.421], [9.85, 0.458, 8.573], [9.602, 9.36, 10.78], [5.238, 1.71, 14.56], [3.007, 2.648, 12.622], [1.646, 7.216, 10.886], [3.967, 4.629, 5.266], [7.546, 1.38, 7.836], [0.984, 8.976, 9.138], [7.408, 7.583, 11.648], [3.644, 0.997, 6.748], [3.87, 9.921, 6.318], [9.304, 4.615, 6.309], [4.792, 4.442, 11.362], [1.226, 3.705, 5.557], [9.018, 5.86, 9.578], [10.156, 1.521, 11.658], [8.76, 9.914, 6.49], [3.258, 1.998, 5.501], [0.066, 10.124, 9.74], [7.109, 6.233, 12.478], [6.226, 2.06, 9.881], [9.02, 4.526, 10.455], [0.421, 0.41, 16.607], [2.073, 2.758, 8.425], [2.91, 4.346, 18.788], [2.434, 8.588, 21.884], [7.523, 3.008, 18.352], [9.59, 9.223, 18.473], [0.681, 7.474, 22.17], [0.684, 7.329, 19.952], [0.718, 9.918, 20.154], [4.189, 9.897, 19.66], [4.404, 9.18, 16.732], [7.783, 7.33, 19.824], [5.908, 1.659, 18.041], [9.818, 0.414, 12.821], [4.235, 2.87, 18.308], [2.399, 6.113, 19.553], [4.089, 1.931, 20.075], [9.432, -0.439, 23.272], [7.681, 3.659, 23.699], [4.18, 3.658, 23.706], [1.902, 9.079, 18.172], [7.683, 0.853, 23.648], [0.684, 8.913, 23.696], [4.224, 6.803, 19.995], [0.632, 5.237, 18.469], [8.052, 4.699, 19.44], [9.431, 8.589, 21.883], [7.68, 8.911, 23.698], [4.181, 6.101, 23.649], [2.433, 4.808, 23.275], [9.429, 0.811, 21.688], [2.434, -0.442, 23.275], [0.678, 6.103, 23.641], [7.7, 2.007, 20.113], [0.678, 0.854, 23.645], [9.538, 0.617, 19.678], [9.492, 6.036, 19.363], [1.689, 8.342, 15.223], [5.932, -0.441, 23.275], [2.434, 3.339, 21.884], [7.68, 2.223, 22.173], [5.72, 4.144, 18.745], [5.928, 3.34, 21.885], [2.433, 0.812, 21.693], [4.182, 8.91, 23.702], [1.966, 4.676, 16.88], [5.926, 6.062, 21.693], [3.677, 3.536, 16.484], [5.929, 8.59, 21.883], [0.618, 1.889, 20.026], [9.431, 6.061, 21.688], [7.68, 7.474, 22.172], [5.93, 4.808, 23.277], [2.415, 0.375, 19.648], [7.361, 9.09, 17.293], [9.017, -0.246, 16.644], [4.35, 6.96, 15.31], [6.058, 7.975, 16.216], [0.684, 3.661, 23.698], [2.433, 6.062, 21.691], [4.185, 0.852, 23.651], [7.573, 9.932, 19.789], [7.683, 6.1, 23.642], [3.616, 2.838, 14.557], [6.123, 6.0, 19.467], [9.433, 3.337, 21.883], [4.182, 7.472, 22.174], [0.683, 2.223, 22.171], [9.432, 4.809, 23.272], [-0.058, 6.354, 15.145], [5.869, 0.402, 19.68], [8.804, 4.36, 14.07], [4.181, 2.222, 22.175], [5.93, 0.814, 21.691], [5.86, 6.8, 17.76], [0.534, 8.793, 19.118], [2.398, 1.453, 15.194], [7.015, 3.454, 12.131], [7.997, 8.759, 18.836], [8.688, 5.636, 15.905], [0.904, 3.077, 16.571], [8.112, 4.062, 16.693], [1.104, 6.116, 11.757], [2.82, 8.327, 16.745], [8.985, 6.541, 17.49], [2.572, 1.427, 17.853], [7.31, 6.624, 15.257], [2.682, 6.603, 17.502], [2.63, 4.968, 14.762], [5.98, 9.29, 14.476], [6.508, 0.455, 14.088], [10.235, 5.86, 12.337], [8.795, 1.412, 17.904], [5.67, 4.217, 12.565], [8.643, 4.966, 12.418], [7.954, 0.739, 15.142]]}, "run_times": ["melt and quench of 2 cells with the learned potential PET-MAD, 64 runs (166 atoms): 3,505 to 8,430 s each on 4 vCPUs (AMD EPYC).", "r²SCAN relaxation, 128 runs (166 atoms): 115 to 928 s each on 16 vCPUs (AMD EPYC, Intel Xeon).", "HSE06 single point, 4 runs (166 atoms): 408 to 660 s each on 16 vCPUs (AMD EPYC, Intel Xeon)."]}